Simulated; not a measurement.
{"formula": "Pb4Ga4GeS12", "space_group": "P-42_1c", "property": "electric field gradients and quadrupole couplings", "method": {"name": "r²SCAN", "program": "dft", "known_error": "In our tests on 74 crystals, 83 quadrupole couplings of various elements lay typically 10% from the measured ones, and within 25% four times in five, though small ones can be far off."}, "notes": ["The gradients are for atoms at rest. Vzz is the tensor's principal value of largest size. A coupling is the size of eQVzz/h, for the isotope's tabulated quadrupole moment Q (Stone, IAEA, INDC(NDS)-0833, 2021). A site's number counts its element's sites in the structure's order.", "Spin–orbit coupling is left out, which can move the gradients at and beside Pb. In our tests it moved some heavy elements' by next to nothing, and Bi's in Bi₂Se₃ by over half.", "We haven't compared a gradient at Pb with measurement, so the known error doesn't cover it.", "The remaining notes are on the crystal's structure and ground state.", "The gap in r²SCAN is typically 20 to 30% too narrow, by our tests.", "With spin–orbit coupling a gap in r²SCAN is usually too narrow, so it needn't be nearer the real one than the gap without."], "caution": "Some of these results are doubtful; see the notes after them.", "structure": {"cell": {"a": 12.782, "c": 6.21}, "sites": [["Pb", "8e", 0.0079, 0.3166, 0.4057], ["Ga", "8e", 0.148, 0.764, 0.957], ["Ge", "2a", 0, 0, 0], ["S", "8e", 0.019, 0.6406, 0.9652], ["S", "8e", 0.0923, 0.0966, 0.2294], ["S", "8e", 0.1898, 0.7943, 0.3092]], "relaxed_in": "r²SCAN", "starting_structure": "a measured one from the Crystallography Open Database"}, "values": {"sites": {"Pb": {"Vzz_1e21_V_per_m2": 16.6, "asymmetry": 0.87}, "Ga": {"Vzz_1e21_V_per_m2": -1.74, "asymmetry": 0.43, "Vzz_axis": "towards a neighbouring S", "isotope": "69Ga", "quadrupole_coupling_size_MHz": 7.19, "highest_NQR_line_MHz": 3.71}, "Ge": {"Vzz_1e21_V_per_m2": -0.71, "asymmetry": 0.0, "isotope": "73Ge", "quadrupole_coupling_size_MHz": 3.36, "highest_NQR_line_MHz": 0.56}, "S1": {"Vzz_1e21_V_per_m2": 5.65, "asymmetry": 0.96, "isotope": "33S", "quadrupole_coupling_size_MHz": 9.49, "highest_NQR_line_MHz": 5.42}, "S2": {"Vzz_1e21_V_per_m2": -13.2, "asymmetry": 0.91, "isotope": "33S", "quadrupole_coupling_size_MHz": 22.1, "highest_NQR_line_MHz": 12.5}, "S3": {"Vzz_1e21_V_per_m2": 7.18, "asymmetry": 0.45, "isotope": "33S", "quadrupole_coupling_size_MHz": 12.0, "highest_NQR_line_MHz": 6.22}}}, "ground_state": {"method": "r²SCAN", "program": "dft", "energy_above_hull_meV_per_atom": 6, "magnetic_order": "none"}, "notes_on_the_results": {"notes": ["By Löwdin's projections, Ga's p orbital along the axis of Vzz holds 0.58 electrons, and the two across it 0.56 each on average. These counts move charge from anions to cations, so they compare only between sites with like neighbours, and to about 0.03 electron. In our tests an imbalance of under 0.2 electron followed the gradient poorly.", "Where the asymmetry is near 1, Vzz's sign and axis say little.", "The remaining notes are on the crystal's structure and ground state.", "The ground state's band edges weren't searched for again with spin–orbit coupling, so its gap with that may be too wide."]}, "run_times": {"this_property": ["r²SCAN single point with electric field gradients (42 atoms, 54 k-points): 31 s on 16 vCPUs (AMD EPYC).", "r²SCAN single point (42 atoms, 54 k-points): 56 s on 16 vCPUs (AMD EPYC).", "Together these used 23 vCPU-minutes."]}}